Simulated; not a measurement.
{"formula": "LiAgV2O4F4", "space_group": "P2/c", "property": "infrared spectrum", "method": {"name": "r²SCAN, from the harmonic vibrations at Γ and the Born charges", "program": "dft", "known_error": "In our tests of r²SCAN on 200 measured infrared and Raman lines of 41 crystals, half of the frequencies were within 1.6% and nine in ten within 7%, soft ones worst, but no intensity was compared with a measurement."}, "notes": ["By symmetry, the optical modes are 17Ag + 19Bg, seen in Raman spectra alone; and 16Au + 17Bu, seen in infrared spectra alone.", "Only a few kinds of bond are examined in naming a mode's motion, so it may also stretch others.", "The lines are at their harmonic, transverse frequencies. Stability away from Γ wasn't calculated. Intensities are areas, averaged over directions and for a mole of the formula as it's written. A relative one has the largest as 100, and is null where symmetry forbids the line. Brackets give the direction of the field that is absorbed. Only the main shares of the kinetic energy are given.", "The remaining notes are on the crystal's structure and ground state.", "r²SCAN puts Cu's and Ag's filled d levels too high, so such a compound's gap is typically 0.8 to 1.5 eV too narrow, and can close."], "values": {"infrared_active_lines": 33, "strongest_line_cm-1": 682, "its_intensity_km_per_mol": 1491, "total_intensity_km_per_mol": 8171, "highest_polar_longitudinal_frequency_cm-1": 979, "lines": [{"frequency_cm-1": 56, "symmetry": "Bg", "relative_intensity": null, "raman_active": true, "kinetic_energy": "V 39%, O 35%, F 22%"}, {"frequency_cm-1": 67, "symmetry": "Ag", "relative_intensity": null, "raman_active": true, "kinetic_energy": "Ag 38%, V 30%, O 17%"}, {"frequency_cm-1": 76, "symmetry": "Bg", "relative_intensity": null, "raman_active": true, "kinetic_energy": "Ag 71%"}, {"frequency_cm-1": 85, "symmetry": "Au (∥ b)", "relative_intensity": 0, "raman_active": false, "kinetic_energy": "Ag 67%"}, {"frequency_cm-1": 86, "symmetry": "Ag", "relative_intensity": null, "raman_active": true, "kinetic_energy": "Ag 54%, F 17%, V 15%"}, {"frequency_cm-1": 94, "symmetry": "Bu (⊥ b)", "relative_intensity": 2, "raman_active": false, "kinetic_energy": "Ag 64%, F 19%"}, {"frequency_cm-1": 105, "symmetry": "Bg", "relative_intensity": null, "raman_active": true, "kinetic_energy": "Ag 93%"}, {"frequency_cm-1": 118, "symmetry": "Au (∥ b)", "relative_intensity": 0, "raman_active": false, "kinetic_energy": "F 43%, O 39%, V 17%"}, {"frequency_cm-1": 126, "symmetry": "Ag", "relative_intensity": null, "raman_active": true, "kinetic_energy": "F 34%, V 34%, O 29%"}, {"frequency_cm-1": 132, "symmetry": "Bg", "relative_intensity": null, "raman_active": true, "kinetic_energy": "F 46%, Ag 24%, O 19%"}, {"frequency_cm-1": 133, "symmetry": "Bu (⊥ b)", "relative_intensity": 3, "raman_active": false, "kinetic_energy": "Ag 43%, F 29%, O 19%"}, {"frequency_cm-1": 156, "symmetry": "Bu (⊥ b)", "relative_intensity": 1, "raman_active": false, "kinetic_energy": "F 41%, O 22%, Ag 21%"}, {"frequency_cm-1": 166, "symmetry": "Ag", "relative_intensity": null, "raman_active": true, "kinetic_energy": "F 64%, O 17%, V 16%"}, {"frequency_cm-1": 168, "symmetry": "Au (∥ b)", "relative_intensity": 3, "raman_active": false, "kinetic_energy": "F 40%, V 32%, O 17%"}, {"frequency_cm-1": 170, "symmetry": "Bu (⊥ b)", "relative_intensity": 0, "raman_active": false, "kinetic_energy": "F 75%"}, {"frequency_cm-1": 171, "symmetry": "Bg", "relative_intensity": null, "raman_active": true, "kinetic_energy": "F 59%, V 26%"}, {"frequency_cm-1": 174, "symmetry": "Ag", "relative_intensity": null, "raman_active": true, "kinetic_energy": "F 44%, O 37%, V 16%"}, {"frequency_cm-1": 188, "symmetry": "Bu (⊥ b)", "relative_intensity": 0, "raman_active": false, "kinetic_energy": "F 43%, O 34%, V 22%"}, {"frequency_cm-1": 191, "symmetry": "Ag", "relative_intensity": null, "raman_active": true, "kinetic_energy": "F 56%, O 26%"}, {"frequency_cm-1": 205, "symmetry": "Bg", "relative_intensity": null, "raman_active": true, "kinetic_energy": "F 56%, V 22%, O 16%"}, {"frequency_cm-1": 213, "symmetry": "Au (∥ b)", "relative_intensity": 8, "raman_active": false, "kinetic_energy": "F 69%"}, {"frequency_cm-1": 223, "symmetry": "Au (∥ b)", "relative_intensity": 17, "raman_active": false, "kinetic_energy": "Li 47%, F 37%"}, {"frequency_cm-1": 229, "symmetry": "Ag", "relative_intensity": null, "raman_active": true, "kinetic_energy": "F 41%, V 28%, O 25%"}, {"frequency_cm-1": 229, "symmetry": "Bu (⊥ b)", "relative_intensity": 31, "raman_active": false, "kinetic_energy": "F 33%, O 33%, V 28%"}, {"frequency_cm-1": 232, "symmetry": "Bg", "relative_intensity": null, "raman_active": true, "kinetic_energy": "F 81%"}, {"frequency_cm-1": 238, "symmetry": "Au (∥ b)", "relative_intensity": 5, "raman_active": false, "kinetic_energy": "F 61%, Li 19%"}, {"frequency_cm-1": 249, "symmetry": "Bg", "relative_intensity": null, "raman_active": true, "kinetic_energy": "O 62%, F 28%"}, {"frequency_cm-1": 253, "symmetry": "Bu (⊥ b)", "relative_intensity": 18, "raman_active": false, "kinetic_energy": "F 75%"}, {"frequency_cm-1": 259, "symmetry": "Ag", "relative_intensity": null, "raman_active": true, "kinetic_energy": "Li 56%, O 22%, F 16%"}, {"frequency_cm-1": 267, "symmetry": "Au (∥ b)", "relative_intensity": 0, "raman_active": false, "kinetic_energy": "O 76%, F 17%"}, {"frequency_cm-1": 274, "symmetry": "Bg", "relative_intensity": null, "raman_active": true, "kinetic_energy": "Li 82%"}, {"frequency_cm-1": 276, "symmetry": "Ag", "relative_intensity": null, "raman_active": true, "kinetic_energy": "F 70%"}, {"frequency_cm-1": 279, "symmetry": "Bu (⊥ b)", "relative_intensity": 10, "raman_active": false, "kinetic_energy": "Li 53%, O 29%"}, {"frequency_cm-1": 287, "symmetry": "Bu (⊥ b)", "relative_intensity": 10, "raman_active": false, "kinetic_energy": "O 41%, Li 32%, F 21%"}, {"frequency_cm-1": 292, "symmetry": "Ag", "relative_intensity": null, "raman_active": true, "kinetic_energy": "O 56%, F 26%, V 17%"}, {"frequency_cm-1": 309, "symmetry": "Bg", "relative_intensity": null, "raman_active": true, "kinetic_energy": "O 43%, Li 25%, F 23%"}, {"frequency_cm-1": 317, "symmetry": "Bu (⊥ b)", "relative_intensity": 44, "raman_active": false, "kinetic_energy": "Li 43%, O 38%"}, {"frequency_cm-1": 319, "symmetry": "Bg", "relative_intensity": null, "raman_active": true, "kinetic_energy": "F 50%, Li 27%"}, {"frequency_cm-1": 321, "symmetry": "Au (∥ b)", "relative_intensity": 3, "raman_active": false, "kinetic_energy": "O 53%, F 32%"}, {"frequency_cm-1": 337, "symmetry": "Au (∥ b)", "relative_intensity": 1, "raman_active": false, "kinetic_energy": "F 50%, O 30%, V 18%"}, {"frequency_cm-1": 339, "symmetry": "Bg", "relative_intensity": null, "raman_active": true, "kinetic_energy": "O 39%, V 28%, F 19%"}, {"frequency_cm-1": 344, "symmetry": "Ag", "relative_intensity": null, "raman_active": true, "kinetic_energy": "O 52%, F 32%"}, {"frequency_cm-1": 354, "symmetry": "Au (∥ b)", "relative_intensity": 4, "raman_active": false, "kinetic_energy": "F 43%, O 37%, V 19%"}, {"frequency_cm-1": 367, "symmetry": "Bu (⊥ b)", "relative_intensity": 3, "raman_active": false, "kinetic_energy": "O 45%, F 39%"}, {"frequency_cm-1": 369, "symmetry": "Ag", "relative_intensity": null, "raman_active": true, "kinetic_energy": "O 44%, F 38%, V 16%"}, {"frequency_cm-1": 372, "symmetry": "Bg", "relative_intensity": null, "raman_active": true, "kinetic_energy": "O 48%, Li 24%, F 22%"}, {"frequency_cm-1": 380, "symmetry": "Bu (⊥ b)", "relative_intensity": 25, "raman_active": false, "kinetic_energy": "Li 51%, F 23%, O 22%"}, {"frequency_cm-1": 398, "symmetry": "Bg", "relative_intensity": null, "raman_active": true, "kinetic_energy": "F 75%"}, {"frequency_cm-1": 400, "symmetry": "Au (∥ b)", "relative_intensity": 2, "raman_active": false, "kinetic_energy": "F 55%, V 23%, O 22%"}, {"frequency_cm-1": 419, "symmetry": "Bg", "relative_intensity": null, "raman_active": true, "kinetic_energy": "O 53%, V 28%"}, {"frequency_cm-1": 419, "symmetry": "Au (∥ b)", "relative_intensity": 0, "raman_active": false, "kinetic_energy": "O 51%, F 34%"}, {"frequency_cm-1": 448, "symmetry": "Bu (⊥ b)", "relative_intensity": 32, "raman_active": false, "kinetic_energy": "F 62%, V 25%"}, {"frequency_cm-1": 478, "symmetry": "Ag", "relative_intensity": null, "raman_active": true, "kinetic_energy": "F 56%, O 21%, V 18%"}, {"frequency_cm-1": 508, "symmetry": "Ag", "relative_intensity": null, "raman_active": true, "kinetic_energy": "O 77%, F 19%", "motion": "stretches V–O"}, {"frequency_cm-1": 512, "symmetry": "Bu (⊥ b)", "relative_intensity": 44, "raman_active": false, "kinetic_energy": "O 84%", "motion": "stretches V–O"}, {"frequency_cm-1": 520, "symmetry": "Au (∥ b)", "relative_intensity": 36, "raman_active": false, "kinetic_energy": "F 67%, V 28%"}, {"frequency_cm-1": 530, "symmetry": "Bg", "relative_intensity": null, "raman_active": true, "kinetic_energy": "F 66%, V 20%"}, {"frequency_cm-1": 550, "symmetry": "Bu (⊥ b)", "relative_intensity": 56, "raman_active": false, "kinetic_energy": "F 66%, V 19%"}, {"frequency_cm-1": 589, "symmetry": "Bg", "relative_intensity": null, "raman_active": true, "kinetic_energy": "O 59%, V 24%, F 17%", "motion": "stretches V–O"}, {"frequency_cm-1": 592, "symmetry": "Au (∥ b)", "relative_intensity": 8, "raman_active": false, "kinetic_energy": "O 63%, V 20%, F 17%", "motion": "stretches V–O"}, {"frequency_cm-1": 612, "symmetry": "Ag", "relative_intensity": null, "raman_active": true, "kinetic_energy": "F 58%, O 30%"}, {"frequency_cm-1": 682, "symmetry": "Bu (⊥ b)", "relative_intensity": 100, "raman_active": false, "kinetic_energy": "O 65%, V 31%", "motion": "stretches V–O"}, {"frequency_cm-1": 718, "symmetry": "Ag", "relative_intensity": null, "raman_active": true, "kinetic_energy": "O 49%, V 37%", "motion": "stretches V–O"}, {"frequency_cm-1": 770, "symmetry": "Au (∥ b)", "relative_intensity": 31, "raman_active": false, "kinetic_energy": "O 81%, V 17%", "motion": "stretches V–O"}, {"frequency_cm-1": 771, "symmetry": "Bg", "relative_intensity": null, "raman_active": true, "kinetic_energy": "O 81%, V 15%", "motion": "stretches V–O"}, {"frequency_cm-1": 930, "symmetry": "Au (∥ b)", "relative_intensity": 27, "raman_active": false, "kinetic_energy": "O 77%, V 23%", "motion": "stretches V–O"}, {"frequency_cm-1": 937, "symmetry": "Bg", "relative_intensity": null, "raman_active": true, "kinetic_energy": "O 77%, V 23%", "motion": "stretches V–O"}, {"frequency_cm-1": 960, "symmetry": "Bu (⊥ b)", "relative_intensity": 22, "raman_active": false, "kinetic_energy": "O 74%, V 26%", "motion": "stretches V–O"}, {"frequency_cm-1": 977, "symmetry": "Ag", "relative_intensity": null, "raman_active": true, "kinetic_energy": "O 73%, V 27%", "motion": "stretches V–O"}]}, "structure": {"cell": {"a": 9.859, "b": 5.718, "c": 4.856, "beta": 91.04}, "sites": [["Li", "2e", 0, 0.162, 0.25], ["Ag", "2f", 0.5, 0.1863, 0.25], ["V", "4g", 0.2477, 0.3312, 0.7483], ["O", "4g", 0.3255, 0.4057, 0.4394], ["O", "4g", 0.3514, 0.1404, 0.8755], ["F", "4g", 0.1147, 0.1408, 0.5987], ["F", "4g", 0.1237, 0.3753, 0.0502]], "relaxed_in": "r²SCAN", "starting_structure": "a measured one from the Crystallography Open Database"}, "ground_state": {"method": "r²SCAN", "program": "dft", "energy_above_hull_meV_per_atom": 0, "magnetic_order": "none"}, "notes_on_the_results": {"notes": ["The Born charges, as means over directions and each element's atoms, are 1.49 for Li, 1.05 for Ag, 4.45 for V, −1.58 for O and −1.29 for F. A line's dipole needn't follow from the mean Born charges, since their principal values run from 1.19 to 2.04 for Li, from 0.66 to 1.28 for Ag, from 2.80 to 6.08 for V, from −4.33 to −0.40 for O and from −2.61 to −0.56 for F."]}, "run_times": {"this_property": ["r²SCAN DFPT Γ-point phonons, permittivity and Born charges with their ground state (24 atoms, 60 k-points, further k-points of its own for the field's response): 49 s on 16 vCPUs (AMD EPYC)."]}}